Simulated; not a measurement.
{"material": "amorphous SiO₂/largely crystalline HfO₂ with an oxide layer of Nd", "family": "dipole layers between amorphous silica and largely crystalline hafnia", "design": {"dopant": "Nd", "codopant": null, "share": 50}, "added_cations_1e14_per_cm2": {"Nd": 7.26}, "method": "Learned potentials made this structure. NEP89 quenched the two films, and PET-MAD relaxed them, and then, with every mass set to 25 u, melted the middle of the stack at 5000 K, held it at 3200 K for 4.5 ps, cooled it to 1400 K in 9 ps and then to 100 K, and relaxed it. r²SCAN in our DFT code at 500 eV (PAW, Γ point, dipole correction) then relaxed it for up to 12 steps, towards 0.12 eV/Å. Atoms tagged 0 stayed where the potentials put them, and those tagged 2 moved as one body. The undoped stacks' and crystalline oxides' values were calculated beforehand in our DFT code, with the same PAW files. A threshold shift is the vacuum step of a blank, which is the same stack with a layer of HfO₂, less this stack's. The learned potential is poor for open 4f shells, so it melted La in place of Nd, and only the DFT relaxation tells the two apart. There Nd is trivalent, with its 4f electrons held in the core, so their levels are left out of the gap.", "check_against_measurements": "This method missed its check: for six elements, differences between mean shifts were 0.32 V off, where 0.25 was allowed and predicting no change gives 0.44. That supports a large change's direction, and not its size. The other quantities are unchecked. No measured shift was compared for Nd.", "limits": "There is no silicon channel, gate metal or fixed charge, and the layer was put at the interface by hand. The potentials have no explicit long-range electrostatics. PET-MAD's energies favour large dipoles more than r²SCAN's do, so it probably exaggerates differences between layers. The slab's free faces can set its gap. The melt's height is fixed by an assumed volume for each oxide, which the added thickness mostly repeats.", "note": "This is one small glass. Its step scatters from glass to glass by 0.6 to 1.2 V, depending on the layer, so only the mean of many is a prediction. A state's shares are as our DFT code divides it among the atoms, and another division would give other shares.", "caution": "Some of these results are doubtful; see the notes after them.", "zero_of_the_shifts": "The blank only adds HfO₂ to HfO₂, which should shift nothing, yet its vacuum step lies 0.26 ± 0.05 V from that of the stack with no layer, for an unknown cause. So the zero of these shifts is unsure by about that much, and those from the blank were mostly more negative than the measured ones.", "threshold_shift_of_all_cells_V": {"mean": -0.508, "standard_error": 0.069, "cells": 127, "mean_from_the_stack_with_no_layer": -0.242}, "r2SCAN": {"vacuum_step_hafnia_less_silica_eV": -0.85, "slab_gap_eV": 4.292, "highest_filled_state_shares": {"O": 0.96, "Si": 0.0, "Hf": 0.03, "Nd": 0.01}, "lowest_empty_state_shares": {"O": 0.5, "Si": 0.02, "Hf": 0.39, "Nd": 0.09}, "threshold_shift_V": -0.426, "largest_force_left_eV_per_angstrom": 0.425, "dopants": {"Nd": {"effective_coordination_number": 5.42, "oxygen_bond_angstrom": 2.404, "share_of_its_oxygens_on_Si": 0.52, "share_of_its_oxygens_on_Hf": 0.58}}, "Si_O_Si_bridges": 40, "oxygens_on_one_Si": 16, "O_O_bonds": 0}, "structure_from_the_learned_potentials": {"cell_angstrom": [10.5, 10.5, 30.0], "elements": "O O O O O O Si O Si Si Si O O O O O Si Si Si O O O O O O Si Si Si O O O Si O O O O Si O O O O Si O O O O Si Si O O Si Si O O Si O O O O O Si Si Si Si O O O Si O O O Si O O Hf O O Hf Hf Hf O O O Hf O O O O Hf O O O Hf O O Hf O O O O Hf O Hf O O Hf O O O O O O Hf Hf Hf O Hf Hf O O O Hf Hf O Hf O O O Hf O Hf O O O O O O O O Hf Hf O O Hf O O O O O Nd O O Nd Nd O O Nd Nd Nd Nd O Nd O O", "tags": "01000110010010111010110110011101111010000110111101110000110000011010101022221112112112212212212122211122122221112211111112221112121121212122221111111111111111111111", "positions_angstrom": [[2.609, 7.785, 8.528], [7.037, 7.557, 12.218], [5.663, 5.964, 8.744], [4.306, 8.141, 6.579], [8.296, 1.01, 6.416], [0.597, 5.876, 15.421], [3.083, 0.17, 15.771], [8.242, 5.737, 7.74], [5.286, 4.387, 8.678], [0.603, 6.717, 12.163], [10.488, 8.053, 6.693], [6.395, 3.799, 7.669], [2.898, 2.913, 11.909], [2.153, 3.563, 5.959], [5.496, 3.805, 10.172], [1.017, 9.77, 9.835], [2.511, 4.505, 11.712], [8.825, 5.439, 6.253], [1.243, 8.192, 9.379], [3.838, 4.085, 8.016], [4.654, 1.11, 10.5], [3.714, 5.4, 12.237], [0.274, 1.742, 6.249], [7.356, 4.939, 11.777], [8.564, 8.82, 14.018], [6.728, 1.001, 6.746], [0.624, 3.317, 6.494], [8.728, 9.462, 16.989], [7.9, 6.842, 9.955], [7.585, 2.394, 10.983], [6.477, 1.127, 8.374], [5.678, 0.314, 9.531], [1.842, 4.464, 10.196], [6.819, 10.377, 10.638], [5.755, 3.154, 12.812], [6.797, 8.0, 7.763], [1.337, 3.136, 9.413], [1.538, 8.068, 6.175], [9.853, 0.628, 8.444], [2.889, 5.972, 6.504], [6.051, 10.086, 6.322], [7.115, 8.206, 13.73], [0.316, 2.124, 10.24], [4.785, 4.361, 5.599], [2.562, 0.35, 11.779], [2.585, 2.06, 9.43], [3.14, 1.597, 10.932], [10.471, 0.545, 9.909], [9.567, 6.902, 5.955], [9.475, 6.463, 12.105], [7.861, 0.856, 11.457], [7.95, 6.442, 11.504], [9.976, 4.324, 5.924], [4.895, 9.647, 8.644], [7.15, 6.618, 8.557], [6.222, 2.207, 5.762], [6.607, 6.934, 14.631], [1.155, 7.296, 10.732], [7.487, 4.775, 5.49], [0.604, 3.731, 8.048], [3.409, 4.463, 6.482], [5.507, 8.925, 7.325], [6.265, 3.812, 6.048], [6.492, 3.532, 11.454], [5.904, 9.325, 13.863], [0.049, 7.833, 8.345], [4.012, 9.85, 16.819], [2.859, 7.511, 6.944], [3.638, 7.4, 14.611], [9.984, 9.557, 6.344], [1.972, 9.649, 15.039], [9.77, 0.587, 6.837], [8.78, 3.556, 22.496], [1.787, 8.807, 22.503], [7.03, 10.221, 22.981], [3.53, 1.161, 24.51], [5.104, 6.983, 18.736], [3.401, 0.352, 18.735], [1.684, 3.543, 20.262], [5.282, 2.308, 24.084], [2.279, 7.085, 17.289], [5.597, 4.35, 18.673], [3.536, 8.852, 24.461], [1.83, 7.45, 15.328], [7.09, 3.693, 15.149], [1.783, 6.085, 22.693], [7.033, 6.412, 24.505], [1.758, 9.735, 18.705], [7.032, 4.971, 22.98], [1.783, 3.558, 22.498], [4.292, 5.392, 16.439], [5.285, 3.554, 22.497], [3.531, 10.22, 22.984], [7.198, 5.978, 17.207], [8.782, 8.805, 22.499], [7.46, 3.881, 17.042], [0.033, 6.412, 24.507], [5.28, 0.834, 22.695], [7.032, 1.162, 24.506], [9.447, 3.791, 16.682], [6.854, 5.956, 19.182], [1.812, 4.646, 18.57], [8.781, 2.309, 24.081], [3.533, 3.603, 24.455], [9.617, 0.1, 16.224], [1.784, 7.556, 24.085], [1.782, 0.835, 22.695], [0.031, 1.163, 24.508], [3.534, 6.41, 24.506], [3.588, 4.35, 20.696], [10.309, 2.515, 19.562], [3.171, 7.379, 20.209], [0.032, 10.222, 22.984], [3.532, 4.971, 22.979], [8.832, 8.892, 20.388], [7.18, 10.172, 20.847], [5.384, 3.323, 20.373], [3.502, 5.732, 18.175], [6.934, 4.752, 20.906], [0.028, 2.142, 14.557], [7.05, 1.882, 17.345], [5.283, 7.557, 24.081], [1.782, 2.308, 24.083], [0.031, 8.853, 24.459], [4.943, 8.392, 20.368], [3.512, 9.923, 20.757], [7.296, 2.302, 20.153], [8.782, 0.832, 22.693], [1.567, 8.654, 20.311], [5.28, 8.806, 22.496], [6.776, 0.67, 19.047], [7.129, 7.63, 20.249], [5.283, 6.083, 22.691], [4.964, 1.63, 19.401], [7.03, 8.854, 24.456], [8.55, 4.782, 18.906], [7.032, 3.605, 24.457], [8.571, 9.991, 18.6], [0.029, 3.604, 24.454], [0.032, 4.972, 22.98], [8.783, 7.557, 24.084], [8.783, 6.084, 22.693], [10.355, 7.609, 19.806], [8.893, 3.55, 20.426], [5.334, 9.664, 18.893], [1.151, 5.171, 12.504], [9.465, 8.045, 16.984], [4.037, 0.679, 14.552], [9.374, 0.249, 11.094], [3.674, 9.291, 13.034], [7.177, 9.6, 16.474], [1.076, 7.786, 13.29], [9.783, 4.134, 14.38], [5.501, 7.913, 16.497], [2.33, 1.907, 19.408], [10.494, 9.955, 20.934], [5.133, 5.118, 14.145], [0.294, 1.777, 17.394], [6.436, 1.084, 14.897], [10.358, 6.075, 17.784], [0.057, 4.709, 20.917], [10.16, 10.444, 13.873], [2.488, 1.281, 16.784], [7.891, 0.859, 13.071]]}, "structure_after_r2SCAN": {"cell_angstrom": [10.5, 10.5, 30.0], "elements": "O O O O O O Si O Si Si Si O O O O O Si Si Si O O O O O O Si Si Si O O O Si O O O O Si O O O O Si O O O O Si Si O O Si Si O O Si O O O O O Si Si Si Si O O O Si O O O Si O O Hf O O Hf Hf Hf O O O Hf O O O O Hf O O O Hf O O Hf O O O O Hf O Hf O O Hf O O O O O O Hf Hf Hf O Hf Hf O O O Hf Hf O Hf O O O Hf O Hf O O O O O O O O Hf Hf O O Hf O O O O O Nd O O Nd Nd O O Nd Nd Nd Nd O Nd O O", "tags": "01000110010010111010110110011101111010000110111101110000110000011010101022221112112112212212212122211122122221112211111112221112121121212122221111111111111111111111", "positions_angstrom": [[2.609, 7.785, 8.528], [6.926, 7.489, 12.081], [5.663, 5.964, 8.744], [4.306, 8.141, 6.579], [8.296, 1.01, 6.416], [0.447, 5.866, 15.134], [2.953, 0.3, 15.484], [8.242, 5.737, 7.74], [5.286, 4.387, 8.678], [0.54, 6.714, 12.116], [10.488, 8.053, 6.693], [6.395, 3.799, 7.669], [2.876, 2.925, 11.861], [2.153, 3.563, 5.959], [5.474, 3.766, 10.146], [1.046, 9.77, 9.775], [2.508, 4.517, 11.658], [8.825, 5.439, 6.253], [1.241, 8.191, 9.362], [3.838, 4.085, 8.016], [4.623, 1.079, 10.497], [3.728, 5.414, 12.126], [0.274, 1.742, 6.249], [7.307, 4.877, 11.762], [8.448, 8.822, 13.756], [6.728, 1.001, 6.746], [0.624, 3.317, 6.494], [8.737, 9.288, 16.536], [7.951, 6.782, 9.928], [7.616, 2.39, 10.86], [6.477, 1.127, 8.374], [5.664, 0.314, 9.525], [1.841, 4.481, 10.149], [6.838, 10.368, 10.584], [5.72, 2.99, 12.709], [6.797, 8.0, 7.763], [1.339, 3.138, 9.4], [1.538, 8.068, 6.175], [9.853, 0.628, 8.444], [2.889, 5.972, 6.504], [6.051, 10.086, 6.322], [6.973, 8.262, 13.545], [0.317, 2.133, 10.23], [4.785, 4.361, 5.599], [2.426, 0.36, 11.692], [2.578, 2.056, 9.391], [3.102, 1.586, 10.911], [10.516, 0.547, 9.886], [9.567, 6.902, 5.955], [9.425, 6.352, 12.092], [7.886, 0.856, 11.359], [7.904, 6.384, 11.473], [9.976, 4.324, 5.924], [4.895, 9.647, 8.644], [7.15, 6.618, 8.557], [6.222, 2.207, 5.762], [6.369, 7.039, 14.456], [1.106, 7.277, 10.69], [7.487, 4.775, 5.49], [0.604, 3.731, 8.048], [3.409, 4.463, 6.482], [5.507, 8.925, 7.325], [6.265, 3.812, 6.048], [6.484, 3.459, 11.394], [5.789, 9.416, 13.558], [0.049, 7.833, 8.345], [3.91, 9.906, 16.44], [2.859, 7.511, 6.944], [3.366, 7.614, 14.629], [9.984, 9.557, 6.344], [1.776, 9.854, 14.778], [9.77, 0.587, 6.837], [8.634, 3.307, 22.023], [1.641, 8.558, 22.03], [6.885, 9.971, 22.508], [3.385, 0.912, 24.037], [4.934, 6.72, 18.361], [3.261, 0.173, 18.404], [1.538, 3.312, 19.805], [5.136, 2.059, 23.611], [2.079, 6.846, 17.103], [5.545, 4.105, 18.177], [3.39, 8.603, 23.988], [1.474, 7.578, 15.287], [7.095, 3.809, 14.77], [1.638, 5.836, 22.22], [6.887, 6.162, 24.032], [1.699, 9.45, 18.229], [6.886, 4.721, 22.507], [1.637, 3.308, 22.026], [4.16, 5.249, 16.056], [5.139, 3.305, 22.024], [3.386, 9.971, 22.512], [7.176, 5.901, 16.87], [8.636, 8.556, 22.026], [7.374, 3.768, 16.672], [-0.112, 6.162, 24.035], [5.135, 0.584, 22.223], [6.887, 0.913, 24.033], [9.377, 3.768, 16.3], [6.719, 5.764, 18.783], [1.627, 4.334, 18.051], [8.635, 2.059, 23.608], [3.388, 3.354, 23.982], [9.398, 0.12, 15.826], [1.639, 7.307, 23.612], [1.637, 0.586, 22.222], [-0.114, 0.914, 24.035], [3.388, 6.16, 24.033], [3.481, 4.17, 20.102], [10.208, 2.325, 19.004], [3.028, 7.135, 19.862], [-0.114, 9.972, 22.511], [3.387, 4.721, 22.507], [8.697, 8.665, 19.928], [7.049, 9.965, 20.342], [5.274, 3.07, 19.868], [3.345, 5.45, 17.811], [6.789, 4.478, 20.446], [-0.014, 2.141, 14.301], [6.936, 1.74, 16.786], [5.137, 7.308, 23.608], [1.637, 2.058, 23.61], [-0.114, 8.604, 23.986], [4.798, 8.143, 19.954], [3.397, 9.682, 20.326], [7.197, 2.042, 19.588], [8.636, 0.583, 22.22], [1.415, 8.388, 19.824], [5.135, 8.556, 22.024], [6.68, 0.384, 18.488], [6.976, 7.405, 19.868], [5.137, 5.833, 22.218], [4.905, 1.395, 18.851], [6.884, 8.604, 23.983], [8.425, 4.569, 18.507], [6.887, 3.355, 23.985], [8.545, 9.728, 18.165], [-0.116, 3.355, 23.982], [-0.114, 4.723, 22.508], [8.637, 7.308, 23.612], [8.637, 5.835, 22.221], [10.184, 7.359, 19.316], [8.777, 3.266, 19.951], [5.213, 9.376, 18.442], [1.151, 5.194, 12.441], [9.805, 8.06, 16.375], [3.907, 0.785, 14.265], [9.404, 0.228, 11.051], [3.51, 9.274, 12.983], [7.118, 9.298, 16.222], [0.935, 7.865, 13.182], [9.706, 4.17, 14.06], [5.234, 7.912, 16.291], [2.284, 1.622, 19.312], [10.37, 9.689, 20.47], [5.145, 5.126, 13.969], [0.144, 1.819, 16.742], [6.262, 1.16, 14.508], [10.235, 5.837, 17.445], [-0.093, 4.466, 20.455], [10.1, 10.426, 13.596], [2.394, 1.357, 16.564], [7.907, 0.906, 12.96]]}, "notes_on_the_results": {"known_limit": "Where our DFT code holds a lanthanide's 4f shell in the core, it uses pslibrary's PAW files with an added f projector. That projector was set by agreement with VASP, so a repeat in VASP isn't wholly independent. "}, "run_times": ["melt and quench of 2 cells with the learned potential PET-MAD, 64 runs (164 atoms): 2,869 to 5,592 s each on 4 vCPUs (AMD EPYC, Intel Xeon).", "r²SCAN relaxation in our DFT code, 127 runs (164 atoms): 146 to 1,504 s each on 16 vCPUs (AMD EPYC, Intel Xeon).", "HSE06 single point in our DFT code, 4 runs (164 atoms): 504 to 680 s each on 16 vCPUs (AMD EPYC, Intel Xeon)."]}